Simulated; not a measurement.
{"formula": "NaCa2Br5", "space_group": "Cmcm", "property": "relaxed structure and formation energy", "method": {"name": "r²SCAN+rVV10", "program": "dft"}, "notes": ["A learned potential took the relaxation's first steps, and DFT finished it. No distortion of lower symmetry was looked for, except any that an order of spins or orbitals brings, so the crystal may be unstable against one.", "The hull is built from a list of measured and predicted phases of these elements, in the same method. Most of those were relaxed by a learned potential and then loosely by DFT, which in a few left the potential's cell as it was.", "A label such as Br1 counts that element's sites, in the structure's order.", "The formation energy is relative to bcc Na, fcc Ca and solid Br₂.", "Our list of phases has no other structure of this formula, so none was compared.", "The gap of a halide in r²SCAN+rVV10 is typically 25 to 35% too narrow, by our tests."], "values": {"formation_energy_eV_per_atom": -2.124, "energy_above_hull_meV_per_atom": 50, "cohesive_energy_eV_per_atom": 3.74, "band_gap_eV": 4.96, "gap_is_direct": true, "least_direct_gap_eV": 4.96, "density_g_per_cm3": 3.02, "volume_Å3_per_atom": 34.5, "magnetic_order": "none", "dimensions_of_bonding": 3, "is_polar": false, "nearest_neighbours_Å": {"Ca–Br": 2.8, "Na–Br": 2.87}, "neighbours": {"Na": "6 Br (2 at 2.87, 2 at 2.96 and 2 at 3.11 Å)", "Ca": "6 Br at 2.80 to 2.99 Å [CaBr₆ octahedron, angles 82 to 99°]", "Br1": "2 Ca at 2.94 Å and 2 Na at 2.96 Å", "Br2": "2 Ca at 2.80 and 2.83 Å and 1 Na at 2.87 Å", "Br3": "3 Ca (2 at 2.90 and 1 at 2.99 Å) and 1 Na at 3.11 Å"}, "lowest_mixture_of_other_formulas": [{"formula": "CaBr2", "space_group": "R-3m", "share_of_atoms": 0.75, "formation_energy_eV_per_atom": -2.298, "structure_is_from": "Alexandria"}, {"formula": "NaBr", "space_group": "Fm-3m", "share_of_atoms": 0.25, "formation_energy_eV_per_atom": -1.8, "structure_is_from": "the Materials Project"}], "energy_above_that_mixture_meV_per_atom": 50}, "structure": {"cell": {"a": 5.726, "b": 13.664, "c": 14.109}, "sites": [["Na", "4c", 0, 0.2153, 0.25], ["Ca", "8f", 0, 0.1417, 0.5598], ["Br", "4c", 0, 0.7712, 0.25], ["Br", "8f", 0, 0.053, 0.1214], ["Br", "8f", 0, 0.3249, 0.0566]], "relaxed_in": "r²SCAN+rVV10", "before_relaxation": {"source": "a calculated one from the Alexandria database", "space_group": "Cmcm", "cell": {"a": 5.757, "b": 14.209, "c": 14.363}, "sites": [["Na", "4c", 0, 0.2087, 0.25], ["Ca", "8f", 0, 0.1394, 0.5595], ["Br", "4c", 0, 0.7783, 0.25], ["Br", "8f", 0, 0.0506, 0.1192], ["Br", "8f", 0, 0.3174, 0.0576]]}}, "notes_on_the_results": {"notes": ["Through its 6 Br, Na shares edges with 6 Ca, and corners with 2 Na (Na–Br–Na 150°) and 2 Ca. Through its 6 Br, Ca shares edges with 3 Na and 3 Ca, and corners with 1 Na and 3 Ca (Ca–Br–Ca 132 to 162°).", "The CaBr₂ in the mixture lies 7 meV per atom below a measured form, which is in space group Pnnm (COD 4031227).", "No moments survive from a start with parallel spins.", "The band gap is direct, at Γ."], "on_the_method": {"known_error": "On compounds with a large volume per atom in our tests, it missed measured formation enthalpies by 0.06 eV per atom and volumes by 1.7% on average. Its competing phases and elements may have used any of our builds. Put on one zero, their energies agreed within 0.13 meV per atom in nine of ten, but about one magnetic run in fifty ended in another state."}}, "run_times": {"relaxation_and_ground_state": ["The learned potential PET-MAD, first guess at the structure, which DFT may not use (16 atoms): 11 s on 4 vCPUs (AMD EPYC).", "r²SCAN+rVV10 single point (16 atoms, 16 k-points, spin-polarised): 13 s on 4 vCPUs (Intel Xeon).", "r²SCAN+rVV10 single point (16 atoms, 80 k-points): 5 s on 16 vCPUs (AMD EPYC).", "r²SCAN+rVV10 relaxation (16 atoms, 16 k-points, 6 steps): 11 s on 16 vCPUs (Intel Xeon).", "r²SCAN+rVV10 single point with band energies (16 atoms, 16 k-points, bands at 44 k-points): 18 s on 16 vCPUs (Intel Xeon).", "r²SCAN+rVV10 single point with band energies (16 atoms, 16 k-points, bands at 4 k-points): 9 s on 4 vCPUs (AMD EPYC).", "Together these used 11 vCPU-minutes."]}}